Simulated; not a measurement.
{"formula": "YbBi2", "space_group": "Cmcm", "property": "vacancy", "of": {"defect": "Yb vacancy", "charge": 0}, "method": {"name": "r²SCAN+rVV10 supercell, relaxed in a fixed cell", "program": "dft", "known_error": "In 25 pure metals the vacancy's energy was 0.3 eV from the measured one on average and up to 1.1 eV off; no alloy or metallic compound was checked, and of magnetic compounds only two oxides, whose O vacancies were 0.3 and 0.9 eV too high."}, "notes": ["It is in a supercell of 54 atoms that repeats every 10.8 Å.", "Without a U, a semilocal functional misjudges the 4f shell of Yb. So a vacancy that changes the number of 4f electrons may be 1 eV or more off, and in an oxide one that adds to them is probably too cheap.", "In the compound the chemical potential of Yb is at most its element's, and wherever it is lower, the vacancy costs less by as much.", "The values leave out spin–orbit coupling.", "The remaining notes are on the crystal's structure and ground state.", "r²SCAN binds trivalent Yb too weakly, by about 0.6 eV for each Yb atom beyond its usual error, and divalent YbCl₂ by 0.4, in our tests against measurement. It also puts Yb's filled 4f levels too high, which narrows the gap of a compound of divalent Yb or closes it."], "caution": "Some of these results are doubtful; see the notes after them.", "values": {"formation_energy_with_its_atom_put_in_its_element_eV": 2.45, "the_same_with_no_atom_moved_eV": 2.59, "element_as": "fcc Yb (space group Fm-3m)", "change_of_net_moment_muB": 0.0}, "structure": {"cell": {"a": 4.577, "b": 16.763, "c": 4.573}, "sites": [["Yb", "4c", 0, 0.0996, 0.25], ["Bi", "4c", 0, 0.4333, 0.25], ["Bi", "4c", 0, 0.7447, 0.25]], "relaxed_in": "r²SCAN+rVV10", "starting_structure": "a calculated one from the Materials Project"}, "ground_state": {"method": "r²SCAN+rVV10", "program": "dft", "energy_above_hull_meV_per_atom": 0, "magnetic_order": "none"}, "notes_on_the_results": {"notes": ["The energy with no atom moved is rough, since it adds the gain by relaxing as found on the relaxation's coarser k-points.", "Relaxing moves the nearest atoms: 10 Bi by between 0.10 Å inwards and 0.02 Å outwards.", "The final run's finer k-points raised the vacancy's energy by 0.17 eV, which is included. A learned potential (PET-OMat) gave DFT its first guess, and found no other low minimum by pushing the atoms around this vacancy.", "The remaining notes are on the crystal's structure and ground state.", "Spin–orbit coupling takes the ground state's density of states at the Fermi level from 0.53 to 0.81 per eV per atom. So large a change may come from a sharp peak, and is then unreliable."]}, "run_times": {"this_property": ["The learned potential PET-OMat, relaxations of a supercell with a vacancy (53 atoms, 1 defect position): 23 s on 16 vCPUs (Intel Xeon).", "r²SCAN+rVV10 relaxation in a fixed cell, 2 runs (16 k-points, 4 steps): 48 s (53 atoms) and 57 s (54 atoms) on 16 vCPUs (AMD EPYC).", "r²SCAN+rVV10 single point, 5 runs: from 9 s (6 atoms, 972 k-points) to 3.1 min (53 atoms, 108 k-points) on 16 vCPUs, summing to 7.1 min.", "r²SCAN+rVV10 single point (6 atoms, 144 k-points): 11 s on 4 vCPUs (Intel Xeon).", "Together these used 2.5 vCPU-hours.", "Its runs, timed or not, include those on the perfect crystal, but not any shared ones behind its element's energy."]}}